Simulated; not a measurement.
{"formula": "Ba2Mg4Sn3Ge", "space_group": "P-4m2", "property": "relaxed structure and formation energy", "method": {"name": "r²SCAN", "program": "dft", "known_error": "On alloys and other crystals with few anions or none in our tests, it missed measured formation enthalpies by 0.05 eV per atom and volumes by 1.5% on average. Its competing phases and elements may have used any of our builds. Put on one zero, their energies agreed within 0.13 meV per atom in nine of ten, but about one magnetic run in fifty ended in another state."}, "notes": ["A learned potential took the relaxation's first steps, and DFT finished it. No distortion of lower symmetry was looked for, except any that an order of spins or orbitals brings, so the crystal may be unstable against one.", "The values with spin–orbit coupling rest on a further run, with no atom moved. All the others leave it out.", "The hull is built from a list of measured and predicted phases of these elements, in the same method. Most of those were relaxed by a learned potential and then loosely by DFT, which in a few left the potential's cell as it was.", "The states at the Fermi level are averaged over about 0.1 eV.", "A label such as Mg1 counts that element's sites, in the structure's order.", "The formation energy is relative to bcc Ba, hcp Mg, grey Sn and diamond Ge.", "Our list of phases has no other structure of this formula, so none was compared.", "r²SCAN puts grey tin, the reference for Sn, about 0.1 eV per atom too far below white tin, the metal (against the real difference in Mehl et al., arXiv:2010.07168). So a metal's formation energy can be about 0.1 eV too high for each Sn atom, as our fit to measured intermetallics also finds, with a wide scatter. That changes its energy above the hull only where elemental Sn is a competing phase."], "values": {"formation_energy_eV_per_atom": -0.54, "energy_above_hull_meV_per_atom": 33, "cohesive_energy_eV_per_atom": 3.0, "band_gap_eV": 0.0, "states_at_fermi_level_per_eV_per_atom": 0.27, "unenhanced_sommerfeld_coefficient_mJ_per_K2_per_mol_of_atoms": 0.63, "density_g_per_cm3": 4.7, "volume_Å3_per_atom": 28.3, "magnetic_order": "none", "formation_energy_with_spin_orbit_eV_per_atom": -0.543, "band_gap_with_spin_orbit_eV": 0.0, "states_at_fermi_level_with_spin_orbit_per_eV_per_atom": 0.27, "dimensions_of_bonding": 3, "is_polar": false, "nearest_neighbours_Å": {"Mg–Sn": 2.83, "Mg–Ge": 2.86, "Ba–Mg": 3.7}, "neighbours": {"Ba": "8 Mg (4 at 3.70 and 4 at 3.94 Å), 6 Sn (4 at 3.72 and 2 at 3.79 Å) and 2 Ge at 3.79 Å", "Mg1 and Mg2": "4 Sn at 2.94 Å, 4 Mg at 3.43 Å and 4 Ba at 3.94 Å", "Mg3": "3 Sn (1 at 2.83 and 2 at 2.86 Å), 2 Ge at 2.86 Å and 4 Ba at 3.70 Å", "Sn1": "4 Mg at 2.86 Å, 4 Ge at 3.43 Å and 4 Ba at 3.79 Å", "Sn2": "5 Mg (1 at 2.83 and 4 at 2.94 Å) and 4 Ba at 3.72 Å", "Ge": "4 Mg at 2.86 Å, 4 Sn at 3.43 Å and 4 Ba at 3.79 Å [distorted cuboctahedron]"}, "lowest_mixture_of_other_formulas": [{"formula": "BaMg2Sn2", "space_group": "P4/nmm", "share_of_atoms": 0.75, "formation_energy_eV_per_atom": -0.578, "structure_is_from": "the Materials Project"}, {"formula": "BaMg2Ge2", "space_group": "I4/mmm", "share_of_atoms": 0.25, "formation_energy_eV_per_atom": -0.556, "structure_is_from": "the Materials Project"}], "energy_above_that_mixture_meV_per_atom": 33}, "structure": {"cell": {"a": 4.846, "c": 12.049}, "sites": [["Ba", "2g", 0, 0.5, 0.2581], ["Mg", "1a", 0, 0, 0], ["Mg", "1b", 0.5, 0.5, 0], ["Mg", "2g", 0, 0.5, 0.6263], ["Sn", "1c", 0.5, 0.5, 0.5], ["Sn", "2g", 0, 0.5, 0.8614], ["Ge", "1d", 0, 0, 0.5]], "relaxed_in": "r²SCAN", "before_relaxation": {"source": "a calculated one from the Alexandria database", "space_group": "P-4m2", "cell": {"a": 4.849, "c": 12.189}, "sites": [["Ba", "2g", 0, 0.5, 0.2564], ["Mg", "1a", 0, 0, 0], ["Mg", "1b", 0.5, 0.5, 0], ["Mg", "2g", 0, 0.5, 0.6281], ["Sn", "1c", 0.5, 0.5, 0.5], ["Sn", "2g", 0, 0.5, 0.8615], ["Ge", "1d", 0, 0, 0.5]]}}, "notes_on_the_results": {"notes": ["No moments survive from a start with parallel spins.", "Its electrons could fill whole bands, but these overlap the next by at least 0.71 eV."]}, "run_times": {"relaxation_and_ground_state": ["The learned potential PET-MAD, first guess at the structure, which DFT may not use (10 atoms): 14 s on 4 vCPUs (AMD EPYC).", "r²SCAN single point, 4 runs (10 atoms): from 11 s (100 k-points, light settings) to 23 s (300 k-points) on 4 vCPUs (AMD EPYC), summing to 70 s.", "r²SCAN relaxation (10 atoms, 128 k-points, 5 steps): 26 s on 4 vCPUs (AMD EPYC).", "r²SCAN single point with band energies (10 atoms, 192 k-points, bands at 102 k-points): 16 s on 16 vCPUs (AMD EPYC).", "r²SCAN single point with density of states (10 atoms, 72 k-points, 576-point k-mesh for the density of states): 28 s on 4 vCPUs (AMD EPYC).", "r²SCAN+SOC single point with density of states (10 atoms, 72 k-points, 576-point k-mesh for the density of states): 30 s on 16 vCPUs (AMD EPYC).", "Together these used 21 vCPU-minutes."]}}